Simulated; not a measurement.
{"formula": "KAlSiO4", "space_group": "P31c", "property": "refractive index and optical absorption", "method": {"name": "r²SCAN by independent particles, moved to HSE06's gap, without excitons, local fields, phonons or spin–orbit coupling", "program": "dft", "known_error": "In our tests on 54 crystals with direct gaps over 1.2 eV, it missed the refractive index measured below the gap by 3% on average, while Abbe numbers were about a quarter too high, and absorption near the edge was often only half the measured."}, "notes": ["The onsets share the error of HSE06's gap. In our tests on 19 crystals other than halides to which it gave over 6 eV, HSE06 missed the measured gap, mostly an edge of absorption, by 0.65 eV on average, and was usually too narrow.", "The remaining notes are on the crystal's structure and ground state.", "The gap in r²SCAN is typically 20 to 30% too narrow, by our tests."], "structure": {"cell": {"a": 5.147, "c": 8.774}, "sites": [["K", "2a", 0, 0, 0], ["Al", "2b", "1/3", "2/3", 0.1929], ["Si", "2b", "1/3", "2/3", 0.8107], ["O", "2b", "1/3", "2/3", 0.9951], ["O", "6c", 0.0149, 0.3909, 0.7526]], "relaxed_in": "r²SCAN", "starting_structure": "a measured one from the Crystallography Open Database"}, "values": {"refractive_index_at_long_wavelengths": 1.52, "electronic_permittivity": 2.31, "refractive_index_at_589_nm": 1.53, "birefringence_at_long_wavelengths": 0.004, "birefringence_at_589_nm": 0.003, "abbe_number": 78, "onset_of_direct_absorption_at_1_per_μm_eV": 7.82, "onset_above_band_gap_eV": 1.48, "onset_of_direct_absorption_at_10_per_μm_eV": 8.25, "direct_absorption_at_589_nm_per_μm": 0, "efficiency_of_an_ideal_solar_cell_0.5_μm_thick_by_direct_absorption_percent": 0.0}, "measured": ["Measured on KAlSiO4 (kaliophilite): refractive index 1.532 (at 589 nm).", "Measured on KAlSiO4 (kalsilite, P63): refractive index 1.54 (at 589 nm, single listed value).", "Measured on KAlSiO4 (kalsilite, P63): refractive index 1.54 (at 589 nm, anisotropic crystal).", "Measured on KAlSiO4 (kaliophilite): size of the birefringence 0.005 (single crystal, at 589 nm).", "Measured on KAlSiO4 (kalsilite, P63): size of the birefringence 0.005 (at 589 nm)."], "ground_state": {"method": "r²SCAN", "program": "dft", "energy_above_hull_meV_per_atom": 0, "magnetic_order": "none"}, "notes_on_the_results": {"notes": ["Every transition is moved up by 1.12 eV, which makes the least direct gap 6.34 eV, as in HSE06. That is also its band gap.", "The transition across r²SCAN's least direct gap, at Γ, is weak: its Kane energy 2|p|²/m is 0.02 eV, as a mean over polarisations (0.02 across c and 0.00 along c). That is summed over the 2 transitions within about 0.03 eV of the lowest. The first transition at that point whose mean Kane energy is 1 eV or more lies 1.50 eV higher.", "Direct absorption that is under 1 per μm, but can still matter in a thick piece, begins at the least direct gap of 6.34 eV.", "The polarisations' onsets lie close together: their spread, from where one reaches 1 per μm to where all do, is 0.05 eV.", "Up to 13 eV, the mean ε₂, smoothed, has peaks of 2.5 at 10.6 eV, 2.6 at 11.6 eV and 2.0 at 12.2 eV."]}, "run_times": {"this_property": ["HSE06 single point with band energies (14 atoms, 48 k-points, bands at 2 k-points): 18 s on 16 vCPUs (AMD EPYC).", "r²SCAN single point with independent-particle optics, 2 runs (14 atoms, 96 k-points): 14 s (1 k-point for the optics, 28 empty bands) and 2.3 min (44 empty bands) on 4 vCPUs (AMD EPYC).", "Together these used 15 vCPU-minutes."]}}